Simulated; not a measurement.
{"formula": "LaAs3", "space_group": "C2/m", "property": "plasma frequency and Fermi velocity", "method": {"name": "r²SCAN", "program": "The DFT code and BoltzTraP2 26.3.1", "known_error": "In our tests on 28 metals, its plasma frequencies missed the measured ones by 13% in the median and were mostly too high, most of all in the magnets Fe and FeSn, at 1.7 and 2.6 times the measured."}, "notes": ["BoltzTraP2 interpolated the bands from 826 irreducible k-points. The sums over the Fermi surface are at 300 K, without spin–orbit coupling. The plasma frequency is Drude's, unscreened. All electrons are taken to have one mean free path λ, which isn't calculated. Correlations that make electrons heavier are left out."], "values": {"plasma_frequency_eV": 4.22, "rms_fermi_velocity_1e5_m_per_s": 7.16, "resistivity_times_mean_free_path_1e-16_ohm_m2": 20.7, "lowest_plasma_frequency_eV": 1.55, "highest_plasma_frequency_eV": 5.39, "resistivity_times_mean_free_path_along_best_axis_1e-16_ohm_m2": 12.8, "resistivity_times_mean_free_path_along_worst_axis_1e-16_ohm_m2": 126}, "structure": {"cell": {"a": 9.477, "b": 7.643, "c": 5.586, "beta": 110.27}, "sites": [["La", "4i", 0.1697, 0, 0.3257], ["As", "4i", 0.4956, 0, 0.7743], ["As", "8j", 0.1309, 0.2129, 0.7876]], "relaxed_in": "r²SCAN", "starting_structure": "a calculated one from the Alexandria database"}, "ground_state": {"method": "r²SCAN", "program": "dft", "energy_above_hull_meV_per_atom": 92, "magnetic_order": "none"}, "notes_on_the_results": {"notes": ["The plasma frequency is 5.39 eV at 28° from the normal to the ab plane, 4.69 along b and 1.55 at 28° from a, with a root mean square of 4.22.", "The resistivity times λ is 12.8 × 10⁻¹⁶ Ω m² at 28° from the normal to the ab plane, 17.2 along b and 126 at 28° from a, with a harmonic mean of 20.7."]}, "run_times": {"this_property": ["r²SCAN single point with band energies, 5 runs (8 atoms, 252 k-points): from 6 s (bands at 114 k-points) to 32 s (bands at 297 k-points) on 16 vCPUs, summing to 89 s.", "BoltzTraP2, band interpolation and Boltzmann transport, 3 runs (8 atoms, 4 bands): from 3 s (114 irreducible k-points) to 6 s (826 irreducible k-points) on 4 vCPUs (AMD EPYC), summing to 13 s.", "Together these used 25 vCPU-minutes."]}}